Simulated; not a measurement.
{"formula": "TlFeBr4", "space_group": "Pnna", "property": "electronic permittivity and Born charges", "method": {"name": "HSE06 perturbation theory, with the ions held, on the structure from r²SCAN+U+rVV10 (U = 2.5 eV on Fe), in its magnetic order", "program": "dft", "known_error": "In our tests of HSE06 on 15 magnetic insulators, beside four in which it gave no value or didn't finish, the electronic permittivity was typically 6% from the measured one, and no crystal's mean error was much over 10%, except in two compounds of Eu, whose values were 20 and 51% too high."}, "notes": ["The indices and the reflectance, at normal incidence, hold well below the gap and above the vibrations, and the polarisability is by Clausius and Mossotti's relation. A single permittivity is a mean over directions, and the single index and the reflectance follow from the mean electronic permittivity. The principal indices are listed lowest first, and the birefringence is their spread.", "Tensors have x along a and y in the plane of a and b, and a Born tensor is that of the atom at its site's listed position, with a row for each direction of the field. An element's sites are numbered in the structure's order.", "The structure's stability wasn't tested in HSE06.", "The values leave out spin–orbit coupling.", "The remaining notes are on the crystal's structure and ground state.", "In our tests on five chlorides and bromides, the gap in r²SCAN with a U was up to 1.5 eV too narrow.", "r²SCAN+U+rVV10 can choose the wrong magnetic order, or give one to a crystal that really has none."], "structure": {"cell": {"a": 7.732, "b": 10.047, "c": 10.108}, "sites": [["Tl", "4d", 0.1695, 0.25, 0.25], ["Fe", "4c", 0.25, 0, 0.6819], ["Br", "8e", 0.0097, 0.0485, 0.8176], ["Br", "8e", 0.1644, 0.6819, 0.9497]], "relaxed_in": "r²SCAN+U+rVV10 (U = 2.5 eV on Fe)", "starting_structure": "a measured one from the Crystallography Open Database"}, "values": {"electronic_permittivity": 4.04, "refractive_index": 2.01, "principal_refractive_indices": [1.958, 1.987, 2.086], "birefringence": 0.128, "reflectance_below_the_gap": 0.113, "electronic_polarisability_Å3_per_formula_unit": 23.6, "electronic_permittivity_tensor": [[4.35, 0, 0], [0, 3.95, 0], [0, 0, 3.83]], "born_charges_e": [{"site": "Tl", "mean": 1.96, "tensor": [[2.31, 0, 0], [0, 1.85, -0.39], [0, -0.43, 1.74]]}, {"site": "Fe", "mean": 2.48, "tensor": [[2.9, 0.18, 0], [0.26, 2.37, 0], [0, 0, 2.17]]}, {"site": "Br1", "mean": -1.14, "tensor": [[-1.82, 0.31, 0.71], [0.23, -0.87, -0.21], [0.63, -0.19, -0.73]]}, {"site": "Br2", "mean": -1.08, "tensor": [[-0.79, 0.42, -0.07], [0.37, -1.24, -0.66], [-0.12, -0.58, -1.22]]}]}, "ground_state": {"method": "r²SCAN+U+rVV10", "program": "dft", "energy_above_hull_meV_per_atom": 6, "magnetic_order": "antiferromagnetic"}, "run_times": {"this_property": ["HSE06 single point (24 atoms, 8 k-points, spin-polarised): 71 s on 16 vCPUs (AMD EPYC).", "HSE06 DFPT permittivity and Born charges with their ground state (24 atoms, 8 k-points, further k-points of its own for the field's response, spin-polarised): 17 min on 32 vCPUs (AMD EPYC).", "Together these used 9.1 vCPU-hours."]}}